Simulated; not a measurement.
{"step": "CH3C(CH3)OH* → CH3C(CH3)O* + H*", "face": "Ru(0001)", "about": "Part of a network of reactions for the thermal atomic layer deposition of Ru on itself. The slab was cut from the crystal at rev-vdW-DF2's lattice (a = 2.711, c = 4.276 Å), and is 6.4 Å thick, with its lowest 50% of atoms held. In rev-vdW-DF2's tests of this slab with Cl, CO and an adatom, a finer k-mesh than the energies' moved an energy of adsorption by up to 0.01 eV (0.5%), a wider cell (where the site was the same) by 0.01 eV (0.6%), and more held layers by 0.07 eV (3.3%), where the percentages are of those energies' mean size.", "method": "Plane-wave PAW DFT in our DFT code. rev-vdW-DF2 made the structures and vibrations, from starts that learned potentials proposed, and r²SCAN+rVV10, optB88-vdW and RPBE are single points on those structures. optB88-vdW is close kin to rev-vdW-DF2, so their agreement shows little, and RPBE has no dispersion, so it binds large fragments too weakly. A star marks what is adsorbed. Each fragment is alone in its cell on a clean face, where a film that grows is crowded and rough. Energies are electronic, with no zero-point energy unless they say so. The slab is Ru64, with its lowest 32 atoms held, in a cell of 1.02 nm² by 22.5 Å, with a dipole correction. Its k-mesh is 2×2 shifted for structures and 3×3 shifted for energies, which are extrapolated from a Gaussian smearing of 0.2 eV. Each energy had a search for lower electronic states. rev-vdW-DF2's also tested for a magnet, and the other methods have spin only where it found one. Wavenumbers are with the slab held still, so by the reduced mass the stretch of a bond to one of its atoms is too low, by up to about half where that atom is much the lighter. Reactants and products are each at their lowest found, and apart, from runs that aren't among those timed here. Atoms count as bonded within 1.22 times the sum of their covalent radii plus 0.1 Å, and hollows of different stacking aren't told apart.", "search": "The learned potential PET-MAD began 18 scans and 40 guesses with the bonds half made, and refined the lowest, which it also tried at 24 other places. Another learned potential climbed from 32 copies of the lowest tops. DFT tried 2 of the lowest paths, and a lower one may exist. Moves between sites and conformers are taken to be faster than the step. One calculator jumped between all these structures, which is the likely cause of any warning on its trajectory's energy.", "known_errors": ["Against 15 barriers of small molecules on Ru, Rh, Ir and NiAl, derived from measurements (three are those of functionals that match molecular beams, one of them RPBE), the mean absolute error was 0.41 eV (46% of the mean size) in rev-vdW-DF2, 0.50 (55%) in r²SCAN+rVV10, 0.35 (39%) in optB88-vdW and 0.16 (18%) in RPBE. On average rev-vdW-DF2 put the 7 from the gas 0.56 eV (77%) too low, the 5 splittings on the surface 0.29 eV (31%) too low and the 3 recombinations 0.28 eV (22%) too high. In rev-vdW-DF2, 29 differences between them of over 0.2 eV (0.87 on average) were 58% off, and 86% had the right sign. So rev-vdW-DF2 missed our pass mark (0.2 eV and 25%, with differences under 50% off and 85% right in sign). RPBE met it. Trends between faces are barely tested. No measured case had a halogen, a precursor or a large ligand, or was on Mo or a silicide.", "A random 162 steps were searched again on PET-MAD alone, about three times as hard and from another seed. In rev-vdW-DF2 its top was over 0.1 eV lower (about 14% of a typical barrier) in 24, and that much higher in 11. Only 10 of the lower ones were converged saddles that lead to the products, and those were at most 0.5 eV lower.", "As a test of the program alone, VASP made r²SCAN+rVV10 single points on the same structures for 1099 steps of smaller fragments without spin. Its barriers differed from our DFT code's by a mean 0.004 eV (0.6% of their mean size), and by at most 0.03."], "outcome": "The top is a saddle that was converged on DFT's forces, with a negative curvature along its mode. DFT relaxations from its two sides gave the structures before and after it. Those could stop at 0.05 eV/Å, so either may be a shelf and no true minimum.", "top_above_the_reactants_eV": {"rev-vdW-DF2": 0.73, "r²SCAN+rVV10": 0.82, "optB88-vdW": 0.78, "RPBE": 0.79, "range": "0.09 eV, 12% of their mean size (0.09 eV without RPBE)"}, "reaction_energy_eV": {"rev-vdW-DF2": -0.54, "r²SCAN+rVV10": -0.57, "optB88-vdW": -0.51, "RPBE": -0.44, "range": "0.13 eV, 25% of their mean size (0.06 eV without RPBE)", "signs": "agree"}, "rates": {"about": "By transition-state theory, at kT/h over the highest in free energy of the top and the two sides, with no tunnelling, diffusion or count of equivalent paths. Where two fragments meet, a constant is per site, and is to be multiplied by both coverages. The adsorbate's atoms vibrate harmonically on a rigid slab, with imaginary modes and those under 50 cm⁻¹ raised to that, which understates the entropy of what is loosely bound.", "°C": [200, 300, 400], "forward": {"rev-vdW-DF2_zero_point_change_to_the_top_eV": -0.22, "rev-vdW-DF2_prefactor_over_the_top_at_300_°C_per_s": "9.5e+12", "log10_rate_constant_per_s": {"rev-vdW-DF2": [7.5, 8.5, 9.2], "r²SCAN+rVV10": [6.5, 7.7, 8.6], "optB88-vdW": [7.0, 8.1, 8.9], "RPBE": [6.9, 8.0, 8.8], "range": [1.0, 0.8, 0.6], "range_without_RPBE": [1.0, 0.8, 0.6]}}, "backward": {"rev-vdW-DF2_zero_point_change_to_the_top_eV": -0.07, "rev-vdW-DF2_prefactor_over_the_top_at_300_°C_per_s": "9.0e+12", "log10_rate_constant_per_s": {"rev-vdW-DF2": [0.1, 2.4, 4.0], "r²SCAN+rVV10": [-1.2, 1.4, 3.1], "optB88-vdW": [-0.1, 2.2, 3.9], "RPBE": [0.5, 2.7, 4.3], "range": [1.7, 1.3, 1.2], "range_without_RPBE": [1.3, 1.0, 0.9]}}}, "in_rev-vdW-DF2": {"apart": {"CH3C(CH3)OH*": "C to 1 Ru; O to 1 Ru", "CH3C(CH3)O*": "C to 1 Ru; O to 2 Ru", "H*": "H to 3 Ru"}, "along_the_path": {"before": {"eV_against_the_top_on_the_structures_mesh": -0.73, "parting_O10–H11_Å": 0.98, "bonded": "C to 1 Ru; O to 1 Ru"}, "top": {"eV_against_the_top_on_the_structures_mesh": 0.0, "parting_O10–H11_Å": 1.41, "bonded": "C to 1 Ru; O to 1 Ru; H to 1 Ru"}, "after": {"eV_against_the_top_on_the_structures_mesh": -1.16, "parting_O10–H11_Å": 2.66, "bonded": "C to 1 Ru; O to 2 Ru; H to 3 Ru"}}, "at_the_top": {"bonds_to_the_slab_Å": {"C5–Ru(s)": [2.19], "O10–Ru(s)": [2.1], "H11–Ru(s)": [1.92]}, "own_bonds_Å": {"C1–C5": 1.52, "C5–C6": 1.52, "C5–O10": 1.43}, "bader_charge_e": -0.44, "bader_charges_e": {"C1": 0.02, "C5": 0.31, "C6": 0.01, "O10": -0.92}, "work_function_eV": {"clean": 5.3, "with_it": 4.85}, "d_band_centre_of_the_bonded_atoms_when_clean_eV": -1.46, "largest_move_of_a_slab_atom_Å": 0.09, "wavenumbers_cm-1": "1278i 73 119 128 203 219 250 310 338 398 440 537 630 757 870 894 913 946 1038 1100 1132 1308 1337 1357 1409 1411 1436 2620 2888 2896 2954 3007 3011", "structure_Å": "C1 0.00 0.00 3.02; H2 0.86 0.57 2.64; H3 -0.25 0.38 4.03; H4 0.30 -1.06 3.10; C5 -1.21 0.16 2.11; C6 -2.42 -0.57 2.68; H7 -3.36 -0.43 2.08; H8 -2.24 -1.65 2.79; H9 -2.69 -0.15 3.66; O10 -1.58 1.54 2.02; H11 -0.63 2.34 1.35; Ru(s) -0.79 -0.54 0.08; Ru(s) -2.14 1.77 0.00; Ru(s) 0.62 1.79 0.00"}}, "run_times": ["a search for a fragment's poses with the learned potential PET-MAD (75 atoms): 459 s on 16 vCPUs (AMD EPYC).", "a search for a step's saddles with the learned potential PET-MAD (75 atoms): 401 s on 16 vCPUs (AMD EPYC).", "rev-vdW-DF2 search for a saddle and its ends in our DFT code, with the learned potential PET-MAD choosing the steps, 2 runs (75 atoms): 489 to 660 s each on 16 vCPUs (AMD EPYC).", "rev-vdW-DF2 relaxation of a slab in our DFT code (64 atoms): 29 s on 16 vCPUs (AMD EPYC).", "rev-vdW-DF2 single point on a slab in our DFT code, with a search for lower electronic states, 3 runs (64 to 75 atoms): 16 to 310 s each on 16 vCPUs (AMD EPYC).", "r²SCAN+rVV10 single point on a slab in our DFT code, with a search for lower electronic states, 2 runs (64 to 75 atoms): 130 to 152 s each on 16 vCPUs (AMD EPYC).", "optB88-vdW single point on a slab in our DFT code, with a search for lower electronic states, 2 runs (64 to 75 atoms): 32 to 70 s each on 16 vCPUs (AMD EPYC).", "RPBE single point on a slab in our DFT code, with a search for lower electronic states, 2 runs (64 to 75 atoms): 24 to 35 s each on 16 vCPUs (AMD EPYC).", "searches for saddles and their ends with a learned potential, and not DFT (75 atoms): 6 s on one shared H100.", "rev-vdW-DF2 force constants of an adsorbate by finite differences in our DFT code, 2 runs (75 atoms): 498 to 670 s each on 16 vCPUs (AMD EPYC)."]}